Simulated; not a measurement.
{"formula": "TiTaNbW", "space_group": "Cmm2", "property": "relaxed structure and formation energy", "method": {"name": "r²SCAN", "program": "dft", "known_error": "On alloys and other crystals with few anions or none in our tests, it missed measured formation enthalpies by 0.05 eV per atom and volumes by 1.5% on average. Its competing phases and elements may have used any of our builds. Put on one zero, their energies agreed within 0.13 meV per atom in nine of ten, but about one magnetic run in fifty ended in another state."}, "notes": ["A learned potential took the relaxation's first steps, and DFT finished it. No distortion of lower symmetry was looked for, except any that an order of spins or orbitals brings, so the crystal may be unstable against one.", "The values with spin–orbit coupling rest on a further run, with no atom moved and the spins started along c. All the others leave it out.", "The hull is built from a list of measured and predicted phases of these elements, in the same method. Most of those were relaxed by a learned potential and then loosely by DFT, which in a few left the potential's cell as it was.", "In our tests the cohesive energies of 22 transition metals missed by 0.4 eV per atom on average, and a compound carries its elements' errors in proportion.", "The states at the Fermi level are averaged over about 0.1 eV.", "Our list of phases has no other structure of this formula, so none was compared."], "caution": "Some of these results are doubtful; see the notes after them.", "values": {"formation_energy_eV_per_atom": 0.015, "energy_above_hull_meV_per_atom": 68, "cohesive_energy_eV_per_atom": 6.75, "band_gap_eV": 0.0, "states_at_fermi_level_per_eV_per_atom": 1.21, "unenhanced_sommerfeld_coefficient_mJ_per_K2_per_mol_of_atoms": 2.86, "density_g_per_cm3": 12.24, "volume_Å3_per_atom": 17.15, "magnetic_order": "antiferromagnetic", "kind_of_order_is_decided_in_this_method": true, "net_moment_μB_per_formula_unit": 0.0, "formation_energy_with_spin_orbit_eV_per_atom": 0.016, "band_gap_with_spin_orbit_eV": 0.0, "states_at_fermi_level_with_spin_orbit_per_eV_per_atom": 1.2, "dimensions_of_bonding": 3, "is_polar": true, "nearest_neighbours_Å": {"Ti–W": 2.72, "Ta–W": 2.78, "Nb–Nb": 2.8}, "neighbours": {"Ti": "4 W (2 at 2.72 and 2 at 3.16 Å), 6 Ti (4 at 2.80 and 2 at 3.24 Å) and 4 Nb (2 at 2.91 and 2 at 3.32 Å)", "Ta": "4 W (2 at 2.78 and 2 at 3.21 Å), 6 Ta (4 at 2.80 and 2 at 3.24 Å) and 4 Nb (2 at 2.91 and 2 at 3.33 Å)", "Nb": "6 Nb (4 at 2.80 and 2 at 3.24 Å), 4 Ti (2 at 2.91 and 2 at 3.32 Å) and 4 Ta (2 at 2.91 and 2 at 3.33 Å)", "W": "4 Ti (2 at 2.72 and 2 at 3.16 Å), 4 Ta (2 at 2.78 and 2 at 3.21 Å) and 6 W (4 at 2.80 and 2 at 3.24 Å)"}, "lowest_mixture_of_other_formulas": [{"formula": "TaW", "space_group": "Imma", "share_of_atoms": 0.5, "formation_energy_eV_per_atom": -0.107, "structure_is_from": "OQMD"}, {"formula": "Nb", "share_of_atoms": 0.25}, {"formula": "Ti", "share_of_atoms": 0.25}], "energy_above_that_mixture_meV_per_atom": 68}, "structure": {"cell": {"a": 3.239, "b": 4.564, "c": 9.284}, "sites": [["Ti", "2a", 0, 0, 0], ["Ta", "2a", 0, 0, 0.479], ["Nb", "2b", 0, 0.5, 0.7396], ["W", "2b", 0, 0.5, 0.236]], "relaxed_in": "r²SCAN", "before_relaxation": {"source": "a calculated one from the Alexandria database", "space_group": "Cmm2", "cell": {"a": 3.26, "b": 4.599, "c": 9.225}, "sites": [["Ti", "2a", 0, 0, 0], ["Ta", "2a", 0, 0, 0.4805], ["Nb", "2b", 0, 0.5, 0.7419], ["W", "2b", 0, 0.5, 0.2357]]}}, "notes_on_the_results": {"notes": ["The formation energy is relative to ω-Ti (lower in r²SCAN than its usual form), bcc Ta, bcc Nb and bcc W.", "DFT often gives a metal weak moments that the real one lacks, so this one's may not be real.", "In its magnetic order, a distortion strains the crystal by up to 0.9%, which is averaged out in the structure that is given."]}, "run_times": {"relaxation_and_ground_state": ["The learned potential PET-MAD, first guess at the structure, which DFT may not use (4 atoms): 15 s on 4 vCPUs (AMD EPYC).", "r²SCAN single point, 15 runs: from 8 s (4 atoms, 484 k-points, light settings) to 74 s (8 atoms, 242 k-points, spin-polarised, light settings) on 4 vCPUs (Intel Xeon), summing to 6.3 min.", "r²SCAN single point, 2 runs (8 atoms, spin-polarised): 19 s (288 k-points, light settings) and 82 s (1,728 k-points) on 16 vCPUs (Intel Xeon).", "r²SCAN relaxation, 7 runs: from 9 s (4 atoms, 512 k-points, spin-polarised, 6 steps) to 4.4 min (8 atoms, 1,728 k-points, spin-polarised, 5 steps) on 16 vCPUs, summing to 9.5 min.", "r²SCAN single point with band energies (8 atoms, 1,728 k-points, bands at 490 k-points, spin-polarised): 2.6 min on 16 vCPUs (Intel Xeon).", "r²SCAN single point with density of states (8 atoms, 144 k-points, 1,152-point k-mesh for the density of states, spin-polarised): 60 s on 16 vCPUs (Intel Xeon).", "r²SCAN+SOC single point with density of states (8 atoms, 144 k-points, 1,152-point k-mesh for the density of states): 80 s on 16 vCPUs (Intel Xeon).", "Together these used 4.8 vCPU-hours."]}}